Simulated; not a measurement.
{"material": "amorphous SiO₂/largely crystalline HfO₂ with an oxide layer of 50% Ge and 50% Rb, at 3.6×10¹⁴ cations/cm²", "family": "thinner and thicker dipole layers between amorphous silica and largely crystalline hafnia", "design": {"dopant": "Rb", "codopant": "Ge", "share": 50, "cations": 4}, "added_cations_1e14_per_cm2": {"Ge": 1.81, "Rb": 1.81}, "method": "Learned potentials made this structure. NEP89 quenched the two films, and PET-MAD relaxed them, and then, with every mass set to 25 u, melted the middle of the stack at 5000 K, held it at 3200 K for 4.5 ps, cooled it to 1400 K in 9 ps and then to 100 K, and relaxed it. r²SCAN at 500 eV (PAW, Γ point, dipole correction) then relaxed it for up to 12 steps, towards 0.12 eV/Å. Atoms tagged 0 stayed where the potentials put them, and those tagged 2 moved as one body. The undoped stacks' and crystalline oxides' values were calculated beforehand in the DFT code, with the same PAW files. A threshold shift is the vacuum step of a blank, which is the same stack with a layer of HfO₂, less this stack's. The blank's layer has as many cations as this one. What HSE06 adds to the blank is taken from a blank with eight. No cell was tested for whether bonds still join the silica to the hafnia.", "check_against_measurements": "At this dose the method failed its check. With La, Al and Y, mean shifts from the blank were 0.165 V off, where predicting no shift gives 0.166, though the three came out in the measured order. From the stack with no layer, which wasn't the check's zero, they were 0.05 V off. The measured values were interpolated or scaled from other doses, and the other elements and quantities are unchecked at this one. No measured shift was compared for Ge. No measured shift was compared for Rb.", "limits": "There is no silicon channel, gate metal or fixed charge, and the layer was put at the interface by hand. The potentials have no explicit long-range electrostatics. PET-MAD's energies favour large dipoles more than r²SCAN's do, so it probably exaggerates differences between layers. The slab's free faces can set its gap. The melt's height is fixed by an assumed volume for each oxide, which the added thickness mostly repeats.", "note": "This is one small glass. Its step scatters from glass to glass by 0.6 to 1.2 V, depending on the layer, so only the mean of many is a prediction. A state's shares are as the DFT code divides it among the atoms, and another division would give other shares.", "zero_of_the_shifts": "The blank only adds HfO₂ to HfO₂, which should shift nothing, yet its vacuum step lies 0.21 ± 0.05 V from that of the stack with no layer, for an unknown cause. So the zero of these shifts is unsure by about that much, and those from the blank were mostly more negative than the measured ones.", "threshold_shift_of_all_cells_V": {"mean": -0.811, "standard_error": 0.086, "cells": 125, "mean_from_the_stack_with_no_layer": -0.596}, "r2SCAN": {"vacuum_step_hafnia_less_silica_eV": 1.081, "slab_gap_eV": 4.056, "highest_filled_state_shares": {"Si": 0.0, "O": 0.95, "Hf": 0.05, "Ge": 0.0, "Rb": 0.0}, "lowest_empty_state_shares": {"Si": 0.27, "O": 0.66, "Hf": 0.05, "Ge": 0.01, "Rb": 0.02}, "threshold_shift_V": -1.58, "largest_force_left_eV_per_angstrom": 0.093, "dopants": {"Ge": {"effective_coordination_number": 4.0, "oxygen_bond_angstrom": 1.771, "share_of_its_oxygens_on_Si": 0.25, "share_of_its_oxygens_on_Hf": 0.75}, "Rb": {"effective_coordination_number": 7.54, "oxygen_bond_angstrom": 3.025, "share_of_its_oxygens_on_Si": 0.68, "share_of_its_oxygens_on_Hf": 0.47}}, "Si_O_Si_bridges": 43, "oxygens_on_one_Si": 10, "O_O_bonds": 0}, "structure_from_the_learned_potentials": {"cell_angstrom": [10.5, 10.5, 29.0], "elements": "Si O O Si Si Si Si O O Si Si O Si O O O O O O Si O O Si O O O O Si O Si O Si O O O O O O Si O O O Si O Si O Si Si O Si O Si Si O O Si O O O O O O O Si O Si O O O O O O O O O O Hf O O O O O O Hf Hf O Hf Hf Hf Hf O Hf O O Hf Hf Hf O O O O O O Hf Hf O O O O O O O Hf O O Hf O O O O O Hf O Hf O O O O O O O Hf O Hf O Hf Hf O O O Hf O Hf Hf Ge Rb Ge O O O O O Rb", "tags": "111001111100101010001101100110101000101010111000011100101001101101110101111211211211111112111211211121221121112122111221211122121221121121112211111111111", "positions_angstrom": [[0.52, 0.874, 12.497], [4.092, 4.686, 10.874], [6.49, 8.592, 11.836], [3.596, 3.694, 6.686], [5.059, 10.08, 8.506], [7.604, 4.447, 12.188], [7.469, 3.609, 18.139], [9.911, 10.201, 12.28], [10.371, 2.243, 11.899], [1.558, 7.742, 13.066], [6.963, 6.134, 8.274], [6.933, 4.547, 8.564], [10.098, 9.116, 11.078], [4.485, 0.013, 5.296], [6.329, 3.696, 12.799], [4.47, 0.942, 7.81], [4.299, 10.21, 12.12], [0.477, 1.61, 7.953], [4.698, 9.013, 7.359], [1.615, 8.083, 7.145], [2.542, 6.463, 12.671], [10.26, 5.943, 9.366], [4.222, 6.594, 6.639], [0.37, 4.798, 11.432], [8.039, 3.726, 10.771], [10.227, 4.294, 7.296], [6.672, 10.283, 8.673], [4.926, 8.654, 12.369], [1.865, 0.468, 11.614], [5.058, 1.201, 6.293], [8.919, 4.176, 13.09], [3.952, 9.093, 5.895], [10.081, 10.156, 9.782], [4.401, 7.62, 5.359], [2.312, 8.982, 5.936], [0.42, 6.954, 7.073], [0.498, 7.056, 14.112], [8.428, 6.353, 7.571], [4.267, 3.373, 9.841], [5.656, 6.439, 7.382], [0.839, 8.197, 11.627], [4.059, 3.789, 8.234], [3.384, 0.469, 10.976], [3.536, 2.062, 10.568], [7.226, 3.282, 9.46], [4.502, 2.638, 5.842], [7.608, 0.792, 7.774], [0.862, 3.185, 7.77], [8.03, 2.126, 8.645], [7.387, 7.429, 11.102], [0.555, 1.054, 14.123], [0.991, 5.147, 10.03], [9.959, 5.845, 7.812], [2.048, 3.235, 6.67], [8.828, 8.134, 10.959], [10.395, 0.1, 8.207], [6.858, 7.04, 9.617], [1.39, 3.783, 9.197], [3.802, 5.15, 6.038], [3.995, 10.022, 9.749], [3.141, 1.6, 14.306], [8.996, 0.065, 7.345], [0.982, 3.864, 13.637], [3.357, 6.158, 11.285], [0.916, 9.347, 7.946], [10.388, 3.757, 12.532], [5.781, 2.753, 9.945], [8.771, 4.606, 18.372], [6.688, 1.162, 6.458], [2.24, 6.16, 10.108], [2.917, 7.122, 7.554], [7.379, 6.056, 11.987], [4.101, 10.391, 19.561], [1.468, 3.716, 19.254], [4.46, 7.802, 17.788], [6.94, 0.218, 23.704], [8.582, 0.951, 18.337], [2.225, 9.026, 13.797], [8.87, 5.994, 22.064], [0.55, 5.976, 18.657], [5.488, 0.714, 14.267], [10.134, 3.954, 21.322], [7.857, 2.53, 16.933], [6.508, 1.175, 15.93], [2.558, 7.028, 18.513], [9.244, 7.396, 19.854], [2.095, 3.279, 15.094], [5.635, 6.336, 18.958], [0.461, 2.334, 20.416], [5.468, 5.794, 22.573], [1.296, 8.52, 19.138], [5.778, 2.231, 20.766], [9.809, 0.448, 16.697], [3.78, 9.386, 22.532], [5.459, 9.403, 18.535], [0.062, 5.868, 20.735], [7.807, 7.572, 21.358], [4.208, 2.473, 19.41], [1.72, 5.057, 16.213], [7.01, 10.409, 17.572], [6.852, 4.796, 23.548], [5.634, 2.92, 15.676], [0.572, 7.495, 21.828], [5.7, 9.837, 22.513], [0.606, 9.425, 17.435], [4.66, 0.269, 16.76], [7.614, 2.661, 21.614], [6.444, 5.973, 20.787], [7.222, 2.357, 19.208], [6.463, 8.268, 19.79], [2.192, 2.457, 21.448], [1.76, 7.668, 16.667], [2.944, 0.529, 21.276], [6.266, 7.865, 22.684], [9.679, 9.963, 19.004], [8.961, 6.758, 17.852], [3.743, 5.373, 18.832], [6.586, 0.25, 20.896], [4.826, 4.081, 21.55], [9.744, 8.187, 16.752], [3.714, 6.526, 23.076], [3.16, 4.065, 20.328], [3.672, 4.189, 14.308], [3.598, 10.194, 14.838], [8.749, 9.252, 21.975], [10.093, 0.786, 21.419], [2.266, 2.669, 17.039], [9.105, 2.381, 23.653], [6.17, 4.525, 18.183], [2.041, 5.62, 21.041], [4.66, 1.272, 22.1], [0.301, 4.048, 17.606], [3.681, 7.573, 20.181], [8.382, 0.91, 22.534], [2.221, 10.348, 16.575], [10.421, 9.236, 20.754], [8.506, 4.037, 22.749], [9.971, 2.366, 18.651], [1.728, 0.851, 19.428], [7.048, 6.928, 17.615], [2.664, 7.653, 21.831], [1.659, 9.584, 21.58], [3.121, 1.205, 18.0], [4.911, 2.758, 13.91], [9.75, 1.49, 15.282], [5.453, 6.091, 15.362], [0.744, 6.506, 15.751], [4.791, 8.562, 13.961], [9.8, 5.652, 16.321], [10.44, 2.977, 15.859], [4.366, 7.445, 11.353], [8.166, 1.191, 14.649], [7.394, 0.81, 11.968]]}, "structure_after_r2SCAN": {"cell_angstrom": [10.5, 10.5, 29.0], "elements": "Si O O Si Si Si Si O O Si Si O Si O O O O O O Si O O Si O O O O Si O Si O Si O O O O O O Si O O O Si O Si O Si Si O Si O Si Si O O Si O O O O O O O Si O Si O O O O O O O O O O Hf O O O O O O Hf Hf O Hf Hf Hf Hf O Hf O O Hf Hf Hf O O O O O O Hf Hf O O O O O O O Hf O O Hf O O O O O Hf O Hf O O O O O O O Hf O Hf O Hf Hf O O O Hf O Hf Hf Ge Rb Ge O O O O O Rb", "tags": "111001111100101010001101100110101000101010111000011100101001101101110101111211211211111112111211211121221121112122111221211122121221121121112211111111111", "positions_angstrom": [[0.709, 0.812, 12.476], [4.199, 4.681, 10.807], [6.646, 8.548, 11.77], [3.596, 3.694, 6.686], [5.059, 10.08, 8.506], [7.824, 4.41, 12.18], [7.998, 3.262, 18.114], [10.086, 10.146, 12.287], [10.556, 2.196, 11.922], [1.752, 7.653, 13.066], [6.963, 6.134, 8.274], [6.933, 4.547, 8.564], [10.249, 9.066, 11.084], [4.485, 0.013, 5.296], [6.572, 3.631, 12.786], [4.47, 0.942, 7.81], [4.498, 10.17, 12.06], [0.477, 1.61, 7.953], [4.698, 9.013, 7.359], [1.615, 8.083, 7.145], [2.731, 6.386, 12.615], [10.299, 5.929, 9.364], [4.222, 6.594, 6.639], [0.51, 4.786, 11.454], [8.179, 3.726, 10.721], [10.227, 4.294, 7.296], [6.672, 10.283, 8.673], [5.085, 8.594, 12.278], [2.005, 0.378, 11.565], [5.058, 1.201, 6.293], [9.133, 4.134, 13.084], [3.952, 9.093, 5.895], [10.14, 10.149, 9.795], [4.401, 7.62, 5.359], [2.312, 8.982, 5.936], [0.42, 6.954, 7.073], [0.789, 6.905, 14.151], [8.428, 6.353, 7.571], [4.332, 3.347, 9.828], [5.656, 6.439, 7.382], [0.97, 8.122, 11.641], [4.059, 3.789, 8.234], [3.512, 0.434, 10.975], [3.617, 2.025, 10.541], [7.277, 3.299, 9.47], [4.502, 2.638, 5.842], [7.608, 0.792, 7.774], [0.862, 3.185, 7.77], [8.03, 2.126, 8.645], [7.546, 7.381, 11.079], [0.921, 0.948, 14.074], [1.049, 5.155, 10.029], [9.959, 5.845, 7.812], [2.048, 3.235, 6.67], [8.983, 8.085, 10.917], [10.395, 0.1, 8.207], [6.933, 7.019, 9.619], [1.39, 3.783, 9.197], [3.802, 5.15, 6.038], [4.006, 9.977, 9.724], [3.523, 1.387, 14.237], [8.996, 0.065, 7.345], [1.263, 3.787, 13.623], [3.477, 6.142, 11.201], [0.916, 9.347, 7.946], [10.617, 3.712, 12.569], [5.847, 2.741, 9.948], [9.298, 4.259, 18.361], [6.688, 1.162, 6.458], [2.32, 6.146, 10.054], [2.917, 7.122, 7.554], [7.568, 6.018, 11.972], [4.632, 10.047, 19.5], [2.04, 3.338, 19.198], [4.973, 7.47, 17.722], [7.512, -0.148, 23.646], [9.088, 0.583, 18.3], [2.468, 8.927, 13.737], [9.442, 5.629, 22.006], [1.101, 5.621, 18.618], [5.894, 0.501, 14.216], [10.706, 3.588, 21.265], [8.344, 2.197, 16.886], [6.928, 0.898, 15.897], [3.083, 6.672, 18.437], [9.805, 7.039, 19.802], [2.428, 3.021, 15.0], [6.148, 5.99, 18.922], [1.018, 1.964, 20.363], [6.04, 5.429, 22.516], [1.851, 8.172, 19.076], [6.337, 1.892, 20.726], [10.275, 0.11, 16.631], [4.353, 9.02, 22.474], [5.98, 9.056, 18.482], [0.626, 5.504, 20.699], [8.379, 7.207, 21.3], [4.761, 2.121, 19.338], [2.172, 4.782, 16.155], [7.489, 10.094, 17.503], [7.425, 4.43, 23.49], [6.061, 2.667, 15.686], [1.145, 7.13, 21.77], [6.272, 9.471, 22.456], [1.118, 9.099, 17.402], [5.106, 0.007, 16.7], [8.186, 2.295, 21.556], [7.008, 5.623, 20.721], [7.764, 2.0, 19.166], [7.004, 7.924, 19.715], [2.764, 2.092, 21.391], [2.289, 7.36, 16.595], [3.517, 0.164, 21.218], [6.838, 7.499, 22.626], [10.213, 9.615, 18.956], [9.447, 6.403, 17.832], [4.27, 5.019, 18.764], [7.158, -0.116, 20.839], [5.398, 3.716, 21.493], [10.283, 7.821, 16.737], [4.286, 6.16, 23.018], [3.714, 3.71, 20.281], [4.018, 3.949, 14.261], [3.936, 10.001, 14.808], [9.321, 8.886, 21.917], [10.665, 0.42, 21.361], [2.719, 2.352, 16.924], [9.677, 2.016, 23.595], [6.695, 4.16, 18.2], [2.613, 5.255, 20.983], [5.233, 0.906, 22.042], [0.822, 3.717, 17.598], [4.252, 7.184, 20.118], [8.954, 0.545, 22.476], [2.68, 10.061, 16.512], [10.995, 8.876, 20.704], [9.079, 3.672, 22.691], [10.487, 2.006, 18.613], [2.263, 0.496, 19.354], [7.548, 6.552, 17.55], [3.236, 7.288, 21.774], [2.231, 9.219, 21.522], [3.63, 0.947, 17.953], [5.297, 2.543, 13.947], [10.126, 1.246, 15.299], [5.743, 5.949, 15.279], [1.163, 6.245, 15.738], [5.005, 8.401, 13.861], [10.272, 5.315, 16.308], [10.844, 2.72, 15.852], [4.474, 7.445, 11.229], [8.573, 0.929, 14.607], [7.637, 0.752, 11.921]]}, "run_times": ["melt and quench of 2 cells with the learned potential PET-MAD, 64 runs (153 atoms): 1,929 to 5,661 s each on 4 vCPUs (AMD EPYC, Intel Xeon).", "r²SCAN relaxation, 128 runs (153 atoms): 96 to 841 s each on 16 vCPUs (AMD EPYC, Intel Xeon).", "HSE06 single point, 4 runs (153 atoms): 446 to 728 s each on 16 vCPUs (AMD EPYC, Intel Xeon)."]}